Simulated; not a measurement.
{"formula": "Cu2HgSiTe3Se", "space_group": "Cm", "property": "band gap under pressure", "method": {"name": "r²SCAN+rVV10, from cells of slightly less and more volume with the shape and atoms relaxed, at 0 K", "program": "dft", "known_error": "In our tests of r²SCAN on nine mostly stiff crystals without moments, the gap's dE/d ln V was on average 1.0 eV from the measured one and its dE/dP 7 meV per GPa, though a soft crystal's error per GPa can be many times that."}, "notes": ["The remaining notes are on the crystal's structure and ground state.", "r²SCAN+rVV10 puts Cu's and Ag's filled d levels too high, so such a compound's gap is typically 0.6 to 1.1 eV too narrow, and can close.", "With spin–orbit coupling a gap in r²SCAN+rVV10 is usually too narrow, so it needn't be nearer the real one than the gap without."], "caution": "Some of these results are doubtful; see the notes after them.", "values": {"gap_slope_with_pressure_meV_per_GPa": 16.3, "gap_slope_with_log_volume_eV": -0.96, "least_direct_gap_slope_with_log_volume_eV": -2.37, "hydrostatic_bulk_modulus_GPa": 59.1}, "structure": {"cell": {"a": 8.51, "b": 8.543, "c": 7.121, "beta": 126.05}, "sites": [["Cu", "4b", 0, 0.2365, 0], ["Hg", "2a", 0.5011, 0, 0.4891], ["Si", "2a", 0.0069, 0, 0.4757], ["Te", "2a", 0.6368, 0, 0.2091], ["Te", "4b", 0.1328, 0.2275, 0.7585], ["Se", "2a", 0.0989, 0, 0.2275]], "relaxed_in": "r²SCAN+rVV10", "starting_structure": "a calculated one from the Open Quantum Materials Database"}, "ground_state": {"method": "r²SCAN+rVV10", "program": "dft", "energy_above_hull_meV_per_atom": 23, "band_gap_eV": 0.14, "band_gap_with_spin_orbit_eV": 0.0, "magnetic_order": "none"}, "notes_on_the_results": {"notes": ["With 1% less and more volume (steps of 0.01 in ln V), and the shape and atoms relaxed, the pressure changes by +0.61 and −0.58 GPa, which is a bulk modulus of 59.1 GPa. Each 1% of volume changes a by 0.35%, b by 0.31% and c by 0.33%, and the angles too.", "The r²SCAN+rVV10 gap changes by +10 meV when squeezed and by −9 meV when stretched, so dE/d ln V is −0.96 eV and dE/dP is 16.3 meV per GPa.", "The least direct gap changes by +24 meV when squeezed and by −23 meV when stretched, so its dE/d ln V is −2.37 eV and its dE/dP is 40.1 meV per GPa.", "A slope of under 1 eV in the volume is within the method's error, so even its sign is unsure.", "Spin–orbit coupling closes the gap in r²SCAN+rVV10, so these values, which leave it out, may be far off."]}, "run_times": {"this_property": ["r²SCAN+rVV10 relaxation in a fixed cell, 7 runs (8 atoms, 200 k-points): from 14 s (1 step) to 34 s (5 steps) on 16 vCPUs (AMD EPYC), summing to 2.9 min.", "r²SCAN+rVV10 single point with band energies, 3 runs (8 atoms, 5×5×5 k-mesh, bands at 172 k-points): 18 to 19 s each on 16 vCPUs, summing to 55 s.", "Together these used 61 vCPU-minutes."]}}